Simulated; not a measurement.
{"formula": "Ca2AlVO6", "space_group": "C2/m", "property": "band gap under pressure", "method": {"name": "r²SCAN, from cells of slightly less and more volume with the shape and atoms relaxed, at 0 K", "program": "dft", "known_error": "In our tests of r²SCAN on nine mostly stiff crystals without moments, the gap's dE/d ln V was on average 1.0 eV from the measured one and its dE/dP 7 meV per GPa, though a soft crystal's error per GPa can be many times that."}, "notes": ["The remaining notes are on the crystal's structure and ground state.", "The gap in r²SCAN is typically 20 to 30% too narrow, by our tests."], "caution": "Some of these results are doubtful; see the notes after them.", "values": {"gap_slope_with_pressure_meV_per_GPa": 9.9, "gap_slope_with_log_volume_eV": -1.95, "least_direct_gap_slope_with_log_volume_eV": -1.96, "hydrostatic_bulk_modulus_GPa": 198}, "structure": {"cell": {"a": 9.081, "b": 5.256, "c": 5.283, "beta": 125.52}, "sites": [["Ca", "4i", 0.2503, 0, 0.7447], ["Al", "2a", 0, 0, 0], ["V", "2d", 0, 0.5, 0.5], ["O", "4i", 0.2517, 0, 0.1882], ["O", "8j", 0.0335, 0.2509, 0.2851]], "relaxed_in": "r²SCAN", "starting_structure": "a calculated one from the Alexandria database"}, "ground_state": {"method": "r²SCAN", "program": "dft", "energy_above_hull_meV_per_atom": 49, "band_gap_eV": 1.73, "magnetic_order": "none"}, "notes_on_the_results": {"notes": ["With 2% less and more volume (steps of 0.02 in ln V), and the shape and atoms relaxed, the pressure changes by +4.12 and −3.79 GPa, which is a bulk modulus of 198 GPa. Each 1% of volume changes a by 0.33%, b by 0.35% and c by 0.29%, and the angles too.", "The r²SCAN gap changes by +39 meV when squeezed and by −39 meV when stretched, so dE/d ln V is −1.95 eV and dE/dP is 9.9 meV per GPa.", "The gap stays direct, so the least direct gap has nearly the same slope.", "Its elastic constants didn't settle whether the structure is mechanically stable, and these results are for it with its symmetry kept."]}, "run_times": {"this_property": ["r²SCAN relaxation in a fixed cell, 7 runs (10 atoms, 7×7×7 k-mesh): from 8 s (2 steps) to 14 s (4 steps) on 16 vCPUs (AMD EPYC), summing to 73 s.", "r²SCAN single point with band energies, 3 runs (10 atoms, 96 k-points, bands at 79 k-points): 10 to 14 s each on 4 vCPUs (AMD EPYC), summing to 35 s.", "Together these used 22 vCPU-minutes."]}}